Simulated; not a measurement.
{"material": "amorphous Nb₀.₇La₀.₃O₂.₂ on 4H-SiC", "family": "amorphous insulators on GaN and silicon carbide", "design": {"channel": "4H-SiC", "host": "Nb", "guest": "La", "share": 0.3, "nitrogen": 0}, "what": "one periodic stack of amorphous Nb₀.₇La₀.₃O₂.₂ and 4H-SiC(0001), with two interfaces", "formula": "La9Nb21C120H24O78Si120", "method": "Quenched from the melt with the learned potential PET-MAD, and partly relaxed in r²SCAN with the channel's inner planes held. The barriers use this stack's line-up, HSE06 edges for the channel, and dielectric-dependent PBE0 edges for the vibrating glass. The channel is two mirrored halves, whose backs are capped with hydrogen and face each other across a gap.", "check_against_measurements": {"summary": "Barriers for holes were compared with 18 photoemission values from three groups, mostly of simple oxides on GaN. A change of insulator within one group's values was 0.63 eV off, against 1.03 eV for predicting no change, but among the metal oxides alone it was hardly better than predicting no change. Barriers for electrons failed the same check (1.6 eV off, no better than no change), and oxynitrides, the interface's own dipole and the other properties are unchecked.", "properties": {"barrier for holes": {"bar": "missed, with an error in a change of 0.63 eV, where 0.5 was allowed and predicting no change gives 1.03", "least_change_taken_as_resolved": "0.65 eV"}}, "failed": {"barrier for electrons": "an error in a change of 1.63 eV, against a bar of 0.50 and 1.60 for predicting no change"}}, "known_limit": "Against 12 measured cases on GaN and SiC, ten of this method's conduction edges were within about 0.8 eV, as often high as low. MgO's was about 3 eV too low, and that of an oxide of Al and Ti 1.5 eV too high. So a change in the barrier for electrons between insulators was no better than predicting none.", "caveats": ["By our own rule, a cell is partly crystallised if its cations' strongest Bragg peak is over half a perfect crystal's. Glassy ones have 0.15 to 0.4 of it, and some lie between.", "The hybrid's gaps of these glasses can miss those of real films by about 2 eV either way. Silica's is 9.9 eV against a measured 8.9 (Afanas'ev and Stesmans, 2000), and MgO's barriers on GaN are 2.3 eV for holes and 0.1 for electrons, against a measured 1.2 and 2.8 (Supardan and colleagues, 2019)."], "quench_ps": 13.8, "partly_crystallised": false, "strongest_bragg_peak_of_the_cations": 0.216, "barriers_ev": {"electrons": 0.105, "holes": 2.162}, "r2scan_gap_at_one_k_point_ev": 1.792, "largest_force_left_ev_angstrom": 0.322, "structure_from_learned_potential": {"lattice_angstrom": [[9.228, 5.328, 0.0], [-9.228, 5.328, 0.0], [0.0, 0.0, 46.081]], "sites_fractional": [["Si", 0.999, 0.5007, 0.5937], ["Si", 0.1693, 0.8332, 0.5953], ["Si", 0.0023, 0.0001, 0.5952], ["Si", 0.1685, 0.3375, 0.5946], ["Si", 0.3291, 0.6669, 0.5928], ["Si", 0.3316, 0.1654, 0.5955], ["Si", 0.4992, 0.5022, 0.5948], ["Si", 0.6659, 0.8377, 0.5965], ["Si", 0.4977, 0.001, 0.5941], ["Si", 0.6628, 0.3278, 0.5963], ["Si", 0.834, 0.6669, 0.5946], ["Si", 0.8369, 0.1722, 0.5954], ["C", 0.1641, 0.6673, 0.5802], ["C", 0.332, 0.001, 0.5806], ["C", 0.167, 0.1687, 0.5817], ["C", 0.3343, 0.5022, 0.5804], ["C", 0.499, 0.8341, 0.5813], ["C", 0.4991, 0.3337, 0.5826], ["C", 0.667, 0.6696, 0.5824], ["C", 0.8347, 0.002, 0.5827], ["C", 0.6669, 0.1661, 0.5813], ["C", 0.8288, 0.4971, 0.5817], ["C", 0.0014, 0.8331, 0.5816], ["C", 0.0021, 0.3356, 0.5806], ["Si", 0.166, 0.667, 0.5396], ["Si", 0.3328, 0.0002, 0.54], ["Si", 0.1667, 0.1669, 0.5404], ["Si", 0.3334, 0.5002, 0.5397], ["Si", 0.5002, 0.8336, 0.5402], ["Si", 0.4998, 0.3332, 0.5407], ["Si", 0.6666, 0.6674, 0.5406], ["Si", 0.8335, 0.0004, 0.5408], ["Si", 0.6668, 0.1668, 0.5403], ["Si", 0.832, 0.499, 0.5404], ["Si", 0.0005, 0.8333, 0.5403], ["Si", 0.0004, 0.3335, 0.54], ["C", 0.1667, 0.5, 0.5265], ["C", 0.3333, 0.8333, 0.5265], ["C", 0.1667, 1.0, 0.5265], ["C", 0.3333, 0.3333, 0.5265], ["C", 0.5, 0.6667, 0.5265], ["C", 0.5, 0.1667, 0.5265], ["C", 0.6667, 0.5, 0.5265], ["C", 0.8333, 0.8333, 0.5265], ["C", 0.6667, 1.0, 0.5265], ["C", 0.8333, 0.3333, 0.5265], ["C", 0.0, 0.6667, 0.5265], ["C", 0.0, 0.1667, 0.5265], ["Si", 0.1667, 0.5, 0.4854], ["Si", 0.3333, 0.8333, 0.4854], ["Si", 0.1667, 1.0, 0.4854], ["Si", 0.3333, 0.3333, 0.4854], ["Si", 0.5, 0.6667, 0.4854], ["Si", 0.5, 0.1667, 0.4854], ["Si", 0.6667, 0.5, 0.4854], ["Si", 0.8333, 0.8333, 0.4854], ["Si", 0.6667, 1.0, 0.4854], ["Si", 0.8333, 0.3333, 0.4854], ["Si", 0.0, 0.6667, 0.4854], ["Si", 0.0, 0.1667, 0.4854], ["C", 0.1667, 0.6667, 0.4717], ["C", 0.3333, 0.0, 0.4717], ["C", 0.1667, 0.1667, 0.4717], ["C", 0.3333, 0.5, 0.4717], ["C", 0.5, 0.8333, 0.4717], ["C", 0.5, 0.3333, 0.4717], ["C", 0.6667, 0.6667, 0.4717], ["C", 0.8333, 0.0, 0.4717], ["C", 0.6667, 0.1667, 0.4717], ["C", 0.8333, 0.5, 0.4717], ["C", 0.0, 0.8333, 0.4717], ["C", 0.0, 0.3333, 0.4717], ["Si", 0.1667, 0.6667, 0.4308], ["Si", 0.3333, 0.0, 0.4308], ["Si", 0.1667, 0.1667, 0.4308], ["Si", 0.3333, 0.5, 0.4308], ["Si", 0.5, 0.8333, 0.4308], ["Si", 0.5, 0.3333, 0.4308], ["Si", 0.6667, 0.6667, 0.4308], ["Si", 0.8333, 0.0, 0.4308], ["Si", 0.6667, 0.1667, 0.4308], ["Si", 0.8333, 0.5, 0.4308], ["Si", 0.0, 0.8333, 0.4308], ["Si", 0.0, 0.3333, 0.4308], ["C", 1.0, 0.5, 0.4172], ["C", 0.1667, 0.8333, 0.4172], ["C", 0.0, 0.0, 0.4172], ["C", 0.1667, 0.3333, 0.4172], ["C", 0.3333, 0.6667, 0.4172], ["C", 0.3333, 0.1667, 0.4172], ["C", 0.5, 0.5, 0.4172], ["C", 0.6667, 0.8333, 0.4172], ["C", 0.5, 1.0, 0.4172], ["C", 0.6667, 0.3333, 0.4172], ["C", 0.8333, 0.6667, 0.4172], ["C", 0.8333, 0.1667, 0.4172], ["Si", 1.0, 0.5, 0.3761], ["Si", 0.1667, 0.8333, 0.3761], ["Si", 0.0, 0.0, 0.3761], ["Si", 0.1667, 0.3333, 0.3761], ["Si", 0.3333, 0.6667, 0.3761], ["Si", 0.3333, 0.1667, 0.3761], ["Si", 0.5, 0.5, 0.3761], ["Si", 0.6667, 0.8333, 0.3761], ["Si", 0.5, 1.0, 0.3761], ["Si", 0.6667, 0.3333, 0.3761], ["Si", 0.8333, 0.6667, 0.3761], ["Si", 0.8333, 0.1667, 0.3761], ["C", 0.1667, 0.6667, 0.3625], ["C", 0.3333, 0.0, 0.3625], ["C", 0.1667, 0.1667, 0.3625], ["C", 0.3333, 0.5, 0.3625], ["C", 0.5, 0.8333, 0.3625], ["C", 0.5, 0.3333, 0.3625], ["C", 0.6667, 0.6667, 0.3625], ["C", 0.8333, 0.0, 0.3625], ["C", 0.6667, 0.1667, 0.3625], ["C", 0.8333, 0.5, 0.3625], ["C", 0.0, 0.8333, 0.3625], ["C", 0.0, 0.3333, 0.3625], ["H", 0.1667, 0.6667, 0.3392], ["H", 0.3333, 0.0, 0.3392], ["H", 0.1667, 0.1667, 0.3392], ["H", 0.3333, 0.5, 0.3392], ["H", 0.5, 0.8333, 0.3392], ["H", 0.5, 0.3333, 0.3392], ["H", 0.6667, 0.6667, 0.3392], ["H", 0.8333, 0.0, 0.3392], ["H", 0.6667, 0.1667, 0.3392], ["H", 0.8333, 0.5, 0.3392], ["H", 0.0, 0.8333, 0.3392], ["H", 0.0, 0.3333, 0.3392], ["Si", 0.9984, 0.501, 0.9998], ["Si", 0.1663, 0.8342, 0.0004], ["Si", 0.0026, 0.002, 0.0002], ["Si", 0.1657, 0.3348, 0.0005], ["Si", 0.3289, 0.6677, 0.9976], ["Si", 0.3365, 0.1683, 0.0004], ["Si", 0.501, 0.5012, 0.9998], ["Si", 0.6663, 0.8353, 0.0009], ["Si", 0.503, 0.0021, 1.0], ["Si", 0.6661, 0.3361, 0.0006], ["Si", 0.832, 0.6694, 0.0013], ["Si", 0.8366, 0.1676, 0.0002], ["C", 0.1651, 0.668, 0.0136], ["C", 0.3353, 0.0006, 0.0134], ["C", 0.1689, 0.1684, 0.0135], ["C", 0.3332, 0.5021, 0.0123], ["C", 0.4983, 0.8338, 0.0131], ["C", 0.4998, 0.3343, 0.0142], ["C", 0.6653, 0.6688, 0.0142], ["C", 0.8355, 0.0009, 0.0138], ["C", 0.6693, 0.1694, 0.0131], ["C", 0.8318, 0.5016, 0.0137], ["C", 0.0006, 0.8354, 0.0137], ["C", 0.9997, 0.3343, 0.0139], ["Si", 0.1666, 0.667, 0.0543], ["Si", 0.3339, 0.9998, 0.0546], ["Si", 0.1672, 0.1671, 0.0547], ["Si", 0.3333, 0.5007, 0.054], ["Si", 0.499, 0.833, 0.0543], ["Si", 0.4998, 0.3335, 0.0548], ["Si", 0.6661, 0.667, 0.0549], ["Si", 0.8339, 0.0002, 0.0548], ["Si", 0.6673, 0.1672, 0.0545], ["Si", 0.8331, 0.5002, 0.0547], ["Si", 0.0001, 0.8336, 0.0548], ["Si", 0.9999, 0.3335, 0.0547], ["C", 0.1667, 0.5, 0.0682], ["C", 0.3333, 0.8333, 0.0682], ["C", 0.1667, 1.0, 0.0682], ["C", 0.3333, 0.3333, 0.0682], ["C", 0.5, 0.6667, 0.0682], ["C", 0.5, 0.1667, 0.0682], ["C", 0.6667, 0.5, 0.0682], ["C", 0.8333, 0.8333, 0.0682], ["C", 0.6667, 1.0, 0.0682], ["C", 0.8333, 0.3333, 0.0682], ["C", 0.0, 0.6667, 0.0682], ["C", 0.0, 0.1667, 0.0682], ["Si", 0.1667, 0.5, 0.1093], ["Si", 0.3333, 0.8333, 0.1093], ["Si", 0.1667, 1.0, 0.1093], ["Si", 0.3333, 0.3333, 0.1093], ["Si", 0.5, 0.6667, 0.1093], ["Si", 0.5, 0.1667, 0.1093], ["Si", 0.6667, 0.5, 0.1093], ["Si", 0.8333, 0.8333, 0.1093], ["Si", 0.6667, 1.0, 0.1093], ["Si", 0.8333, 0.3333, 0.1093], ["Si", 0.0, 0.6667, 0.1093], ["Si", 0.0, 0.1667, 0.1093], ["C", 0.1667, 0.6667, 0.123], ["C", 0.3333, 0.0, 0.123], ["C", 0.1667, 0.1667, 0.123], ["C", 0.3333, 0.5, 0.123], ["C", 0.5, 0.8333, 0.123], ["C", 0.5, 0.3333, 0.123], ["C", 0.6667, 0.6667, 0.123], ["C", 0.8333, 0.0, 0.123], ["C", 0.6667, 0.1667, 0.123], ["C", 0.8333, 0.5, 0.123], ["C", 0.0, 0.8333, 0.123], ["C", 0.0, 0.3333, 0.123], ["Si", 0.1667, 0.6667, 0.1639], ["Si", 0.3333, 0.0, 0.1639], ["Si", 0.1667, 0.1667, 0.1639], ["Si", 0.3333, 0.5, 0.1639], ["Si", 0.5, 0.8333, 0.1639], ["Si", 0.5, 0.3333, 0.1639], ["Si", 0.6667, 0.6667, 0.1639], ["Si", 0.8333, 0.0, 0.1639], ["Si", 0.6667, 0.1667, 0.1639], ["Si", 0.8333, 0.5, 0.1639], ["Si", 0.0, 0.8333, 0.1639], ["Si", 0.0, 0.3333, 0.1639], ["C", 1.0, 0.5, 0.1775], ["C", 0.1667, 0.8333, 0.1775], ["C", 0.0, 0.0, 0.1775], ["C", 0.1667, 0.3333, 0.1775], ["C", 0.3333, 0.6667, 0.1775], ["C", 0.3333, 0.1667, 0.1775], ["C", 0.5, 0.5, 0.1775], ["C", 0.6667, 0.8333, 0.1775], ["C", 0.5, 1.0, 0.1775], ["C", 0.6667, 0.3333, 0.1775], ["C", 0.8333, 0.6667, 0.1775], ["C", 0.8333, 0.1667, 0.1775], ["Si", 1.0, 0.5, 0.2186], ["Si", 0.1667, 0.8333, 0.2186], ["Si", 0.0, 0.0, 0.2186], ["Si", 0.1667, 0.3333, 0.2186], ["Si", 0.3333, 0.6667, 0.2186], ["Si", 0.3333, 0.1667, 0.2186], ["Si", 0.5, 0.5, 0.2186], ["Si", 0.6667, 0.8333, 0.2186], ["Si", 0.5, 1.0, 0.2186], ["Si", 0.6667, 0.3333, 0.2186], ["Si", 0.8333, 0.6667, 0.2186], ["Si", 0.8333, 0.1667, 0.2186], ["C", 0.1667, 0.6667, 0.2322], ["C", 0.3333, 0.0, 0.2322], ["C", 0.1667, 0.1667, 0.2322], ["C", 0.3333, 0.5, 0.2322], ["C", 0.5, 0.8333, 0.2322], ["C", 0.5, 0.3333, 0.2322], ["C", 0.6667, 0.6667, 0.2322], ["C", 0.8333, 0.0, 0.2322], ["C", 0.6667, 0.1667, 0.2322], ["C", 0.8333, 0.5, 0.2322], ["C", 0.0, 0.8333, 0.2322], ["C", 0.0, 0.3333, 0.2322], ["H", 0.1667, 0.6667, 0.2555], ["H", 0.3333, 0.0, 0.2555], ["H", 0.1667, 0.1667, 0.2555], ["H", 0.3333, 0.5, 0.2555], ["H", 0.5, 0.8333, 0.2555], ["H", 0.5, 0.3333, 0.2555], ["H", 0.6667, 0.6667, 0.2555], ["H", 0.8333, 0.0, 0.2555], ["H", 0.6667, 0.1667, 0.2555], ["H", 0.8333, 0.5, 0.2555], ["H", 0.0, 0.8333, 0.2555], ["H", 0.0, 0.3333, 0.2555], ["O", 0.0574, 0.8539, 0.9088], ["O", 0.2995, 0.5278, 0.9016], ["O", 0.5332, 0.3453, 0.9133], ["La", 0.486, 0.3957, 0.7248], ["Nb", 0.6613, 0.8648, 0.6744], ["Nb", 0.1678, 0.0146, 0.6579], ["O", 0.9451, 0.9656, 0.7354], ["O", 0.3284, 0.9885, 0.6752], ["La", 0.0331, 0.201, 0.7163], ["La", 0.7172, 0.4886, 0.8689], ["Nb", 0.3344, 0.8092, 0.66], ["O", 0.7902, 0.3225, 0.7976], ["O", 0.3415, 0.0435, 0.9181], ["O", 0.808, 0.6536, 0.7186], ["O", 0.0274, 0.2334, 0.7798], ["O", 0.2592, 0.28, 0.7461], ["O", 0.6438, 0.1433, 0.916], ["O", 0.3121, 0.6603, 0.6284], ["O", 0.504, 0.8412, 0.7979], ["Nb", 0.8457, 0.667, 0.671], ["Nb", 0.8283, 0.1935, 0.8778], ["O", 0.9607, 0.1865, 0.8547], ["O", 0.2221, 0.2251, 0.8215], ["La", 0.522, 0.6336, 0.8134], ["La", 0.8229, 0.0997, 0.807], ["Nb", 0.5445, 0.1536, 0.6637], ["O", 0.4261, 0.6889, 0.6735], ["O", 0.3135, 0.6692, 0.963], ["O", 0.0912, 0.8133, 0.8228], ["O", 0.8407, 0.152, 0.9643], ["O", 0.6418, 0.6467, 0.9097], ["O", 0.6944, 0.0398, 0.7612], ["Nb", 0.5824, 0.3061, 0.8002], ["Nb", 0.5153, 0.1908, 0.935], ["Nb", 0.0117, 0.1963, 0.9362], ["O", 0.0238, 0.8298, 0.6809], ["O", 0.6218, 0.7172, 0.7673], ["O", 0.0458, 0.3708, 0.6796], ["Nb", 0.897, 0.3538, 0.6588], ["La", 0.1356, 0.5948, 0.9271], ["O", 0.5229, 0.019, 0.9637], ["O", 0.0188, 0.0129, 0.964], ["O", 0.161, 0.8495, 0.9645], ["O", 0.8925, 0.7326, 0.86], ["O", 0.6689, 0.384, 0.7549], ["O", 0.5228, 0.8298, 0.9125], ["O", 0.4643, 0.382, 0.7875], ["O", 0.185, 0.8354, 0.631], ["O", 0.5204, 0.5022, 0.9649], ["Nb", 0.7903, 0.7878, 0.7403], ["O", 0.1403, 0.1467, 0.9163], ["O", 0.2912, 0.5048, 0.7938], ["O", 0.8092, 0.8671, 0.818], ["O", 0.4845, 0.1121, 0.7952], ["O", 0.3727, 0.8492, 0.7429], ["O", 0.8351, 0.0113, 0.6824], ["Nb", 0.891, 0.7522, 0.813], ["O", 0.7245, 0.2132, 0.6799], ["O", 0.0008, 0.3245, 0.9122], ["O", 0.8402, 0.6681, 0.6302], ["O", 0.2605, 0.0154, 0.8614], ["O", 0.4902, 0.5099, 0.8621], ["O", 0.9074, 0.7663, 0.7726], ["O", 0.8245, 0.0466, 0.9133], ["Nb", 0.1588, 0.9866, 0.9368], ["O", 0.8222, 0.5298, 0.9171], ["O", 0.3256, 0.1539, 0.6314], ["O", 0.663, 0.8504, 0.6319], ["Nb", 0.5426, 0.8618, 0.7561], ["O", 0.3419, 0.1578, 0.9646], ["O", 0.8454, 0.3664, 0.8698], ["O", 0.531, 0.9486, 0.6783], ["O", 0.6378, 0.8215, 0.7203], ["O", 0.6512, 0.3363, 0.9645], ["Nb", 0.2269, 0.3149, 0.786], ["O", 0.6815, 0.6877, 0.6755], ["O", 0.1967, 0.7075, 0.6866], ["O", 0.0152, 0.5881, 0.7554], ["O", 0.5058, 0.264, 0.6883], ["O", 0.6718, 0.0751, 0.8523], ["O", 0.7331, 0.5604, 0.8161], ["O", 0.144, 0.3195, 0.9648], ["Nb", 0.4758, 0.6483, 0.8877], ["O", 0.1669, 0.123, 0.6866], ["O", 0.4873, 0.5059, 0.631], ["O", 0.6517, 0.3039, 0.6321], ["La", 0.3004, 0.2521, 0.8661], ["O", 0.8529, 0.5005, 0.6778], ["O", 0.8872, 0.2976, 0.7343], ["Nb", 0.6852, 0.5463, 0.9376], ["La", 0.4335, 0.9492, 0.8349], ["O", 0.5372, 0.2867, 0.8406], ["O", 0.9947, 0.4977, 0.629], ["Nb", 0.099, 0.8273, 0.8661], ["O", 0.3354, 0.4131, 0.6888], ["O", 0.6659, 0.8525, 0.9652], ["O", 0.8208, 0.6721, 0.9658], ["O", 0.4857, 0.9988, 0.6294], ["O", 0.8522, 0.1989, 0.6303], ["O", 0.993, 0.4968, 0.9652], ["O", 0.4694, 0.749, 0.8552], ["La", 0.1393, 0.7886, 0.7275], ["Nb", 0.8551, 0.4054, 0.759], ["O", 0.0229, 0.9986, 0.6305], ["Nb", 0.3405, 0.4991, 0.6552], ["Nb", 0.6492, 0.9704, 0.9362], ["O", 0.1877, 0.358, 0.6302], ["O", 0.1759, 0.7183, 0.8762]]}, "structure_after_r2scan": {"lattice_angstrom": [[9.228, 5.328, 0.0], [-9.228, 5.328, 0.0], [0.0, 0.0, 46.081]], "sites_fractional": [["Si", 0.9993, 0.4998, 0.5936], ["Si", 0.1695, 0.8323, 0.595], ["Si", 0.0025, 0.9992, 0.595], ["Si", 0.1691, 0.337, 0.5945], ["Si", 0.3296, 0.6662, 0.5925], ["Si", 0.3315, 0.1643, 0.5953], ["Si", 0.4995, 0.5015, 0.5944], ["Si", 0.666, 0.8371, 0.5965], ["Si", 0.4977, 0.9999, 0.5937], ["Si", 0.6625, 0.3271, 0.5958], ["Si", 0.8345, 0.6663, 0.5945], ["Si", 0.8376, 0.1715, 0.5949], ["C", 0.1643, 0.6663, 0.5801], ["C", 0.3322, 0.0004, 0.5804], ["C", 0.167, 0.1679, 0.5816], ["C", 0.3347, 0.5017, 0.5802], ["C", 0.4994, 0.8334, 0.5811], ["C", 0.4988, 0.3329, 0.5823], ["C", 0.6676, 0.6693, 0.5824], ["C", 0.835, 0.0012, 0.5826], ["C", 0.6672, 0.1654, 0.5811], ["C", 0.8293, 0.4967, 0.5817], ["C", 0.0014, 0.8323, 0.5814], ["C", 0.0027, 0.3352, 0.5804], ["Si", 0.166, 0.6667, 0.5396], ["Si", 0.3327, 1.0, 0.54], ["Si", 0.1667, 0.1668, 0.5404], ["Si", 0.3334, 0.5001, 0.5397], ["Si", 0.5003, 0.8334, 0.5401], ["Si", 0.4997, 0.3329, 0.5406], ["Si", 0.6667, 0.6674, 0.5406], ["Si", 0.8336, 0.0002, 0.5408], ["Si", 0.6668, 0.1665, 0.5402], ["Si", 0.832, 0.4988, 0.5404], ["Si", 0.0006, 0.8331, 0.5403], ["Si", 0.0006, 0.3335, 0.5399], ["C", 0.1667, 0.5, 0.5265], ["C", 0.3333, 0.8333, 0.5265], ["C", 0.1667, 1.0, 0.5265], ["C", 0.3333, 0.3333, 0.5265], ["C", 0.5, 0.6667, 0.5265], ["C", 0.5, 0.1667, 0.5265], ["C", 0.6667, 0.5, 0.5265], ["C", 0.8333, 0.8333, 0.5265], ["C", 0.6667, 1.0, 0.5265], ["C", 0.8333, 0.3333, 0.5265], ["C", 0.0, 0.6667, 0.5265], ["C", 0.0, 0.1667, 0.5265], ["Si", 0.1667, 0.5, 0.4854], ["Si", 0.3333, 0.8333, 0.4854], ["Si", 0.1667, 1.0, 0.4854], ["Si", 0.3333, 0.3333, 0.4854], ["Si", 0.5, 0.6667, 0.4854], ["Si", 0.5, 0.1667, 0.4854], ["Si", 0.6667, 0.5, 0.4854], ["Si", 0.8333, 0.8333, 0.4854], ["Si", 0.6667, 1.0, 0.4854], ["Si", 0.8333, 0.3333, 0.4854], ["Si", 0.0, 0.6667, 0.4854], ["Si", 0.0, 0.1667, 0.4854], ["C", 0.1667, 0.6667, 0.4717], ["C", 0.3333, 0.0, 0.4717], ["C", 0.1667, 0.1667, 0.4717], ["C", 0.3333, 0.5, 0.4717], ["C", 0.5, 0.8333, 0.4717], ["C", 0.5, 0.3333, 0.4717], ["C", 0.6667, 0.6667, 0.4717], ["C", 0.8333, 0.0, 0.4717], ["C", 0.6667, 0.1667, 0.4717], ["C", 0.8333, 0.5, 0.4717], ["C", 0.0, 0.8333, 0.4717], ["C", 0.0, 0.3333, 0.4717], ["Si", 0.1667, 0.6667, 0.4308], ["Si", 0.3333, 0.0, 0.4308], ["Si", 0.1667, 0.1667, 0.4308], ["Si", 0.3333, 0.5, 0.4308], ["Si", 0.5, 0.8333, 0.4308], ["Si", 0.5, 0.3333, 0.4308], ["Si", 0.6667, 0.6667, 0.4308], ["Si", 0.8333, 0.0, 0.4308], ["Si", 0.6667, 0.1667, 0.4308], ["Si", 0.8333, 0.5, 0.4308], ["Si", 0.0, 0.8333, 0.4308], ["Si", 0.0, 0.3333, 0.4308], ["C", 1.0, 0.5, 0.4172], ["C", 0.1667, 0.8333, 0.4172], ["C", 0.0, 0.0, 0.4172], ["C", 0.1667, 0.3333, 0.4172], ["C", 0.3333, 0.6667, 0.4172], ["C", 0.3333, 0.1667, 0.4172], ["C", 0.5, 0.5, 0.4172], ["C", 0.6667, 0.8333, 0.4172], ["C", 0.5, 1.0, 0.4172], ["C", 0.6667, 0.3333, 0.4172], ["C", 0.8333, 0.6667, 0.4172], ["C", 0.8333, 0.1667, 0.4172], ["Si", 1.0, 0.5, 0.3761], ["Si", 0.1667, 0.8333, 0.3761], ["Si", 0.0, 0.0, 0.3761], ["Si", 0.1667, 0.3333, 0.3761], ["Si", 0.3333, 0.6667, 0.3761], ["Si", 0.3333, 0.1667, 0.3761], ["Si", 0.5, 0.5, 0.3761], ["Si", 0.6667, 0.8333, 0.3761], ["Si", 0.5, 1.0, 0.3761], ["Si", 0.6667, 0.3333, 0.3761], ["Si", 0.8333, 0.6667, 0.3761], ["Si", 0.8333, 0.1667, 0.3761], ["C", 0.1667, 0.6667, 0.3625], ["C", 0.3333, 0.0, 0.3625], ["C", 0.1667, 0.1667, 0.3625], ["C", 0.3333, 0.5, 0.3625], ["C", 0.5, 0.8333, 0.3625], ["C", 0.5, 0.3333, 0.3625], ["C", 0.6667, 0.6667, 0.3625], ["C", 0.8333, 0.0, 0.3625], ["C", 0.6667, 0.1667, 0.3625], ["C", 0.8333, 0.5, 0.3625], ["C", 0.0, 0.8333, 0.3625], ["C", 0.0, 0.3333, 0.3625], ["H", 0.1667, 0.6667, 0.3392], ["H", 0.3333, 0.0, 0.3392], ["H", 0.1667, 0.1667, 0.3392], ["H", 0.3333, 0.5, 0.3392], ["H", 0.5, 0.8333, 0.3392], ["H", 0.5, 0.3333, 0.3392], ["H", 0.6667, 0.6667, 0.3392], ["H", 0.8333, 0.0, 0.3392], ["H", 0.6667, 0.1667, 0.3392], ["H", 0.8333, 0.5, 0.3392], ["H", 0.0, 0.8333, 0.3392], ["H", 0.0, 0.3333, 0.3392], ["Si", 0.998, 0.4988, 0.9999], ["Si", 0.1655, 0.8322, 0.0004], ["Si", 0.0019, 0.9993, 0.0001], ["Si", 0.1657, 0.3327, 0.0007], ["Si", 0.3283, 0.6657, 0.9976], ["Si", 0.3356, 0.1658, 1.0], ["Si", 0.501, 0.4993, 0.9993], ["Si", 0.6661, 0.8326, 0.0012], ["Si", 0.5025, 0.9997, 0.0], ["Si", 0.6656, 0.3338, 0.0004], ["Si", 0.8317, 0.6671, 0.001], ["Si", 0.8354, 0.165, 0.0005], ["C", 0.1648, 0.6663, 0.0135], ["C", 0.3348, 0.9988, 0.0132], ["C", 0.1686, 0.1663, 0.0133], ["C", 0.3334, 0.5005, 0.0121], ["C", 0.498, 0.8317, 0.013], ["C", 0.499, 0.3322, 0.0138], ["C", 0.6654, 0.6667, 0.0141], ["C", 0.835, 0.9987, 0.0139], ["C", 0.6685, 0.1673, 0.0131], ["C", 0.8316, 0.4996, 0.0136], ["C", 0.9998, 0.8332, 0.0136], ["C", 0.9994, 0.3325, 0.0139], ["Si", 0.1665, 0.6667, 0.0543], ["Si", 0.3338, 0.9995, 0.0545], ["Si", 0.1672, 0.1667, 0.0545], ["Si", 0.3334, 0.5003, 0.0539], ["Si", 0.4988, 0.8326, 0.0543], ["Si", 0.4995, 0.3331, 0.0546], ["Si", 0.6661, 0.6665, 0.0548], ["Si", 0.834, 0.9997, 0.0548], ["Si", 0.6671, 0.1669, 0.0545], ["Si", 0.8329, 0.4998, 0.0546], ["Si", 0.9998, 0.8332, 0.0547], ["Si", 0.9997, 0.3332, 0.0547], ["C", 0.1667, 0.5, 0.0682], ["C", 0.3333, 0.8333, 0.0682], ["C", 0.1667, 1.0, 0.0682], ["C", 0.3333, 0.3333, 0.0682], ["C", 0.5, 0.6667, 0.0682], ["C", 0.5, 0.1667, 0.0682], ["C", 0.6667, 0.5, 0.0682], ["C", 0.8333, 0.8333, 0.0682], ["C", 0.6667, 1.0, 0.0682], ["C", 0.8333, 0.3333, 0.0682], ["C", 0.0, 0.6667, 0.0682], ["C", 0.0, 0.1667, 0.0682], ["Si", 0.1667, 0.5, 0.1093], ["Si", 0.3333, 0.8333, 0.1093], ["Si", 0.1667, 1.0, 0.1093], ["Si", 0.3333, 0.3333, 0.1093], ["Si", 0.5, 0.6667, 0.1093], ["Si", 0.5, 0.1667, 0.1093], ["Si", 0.6667, 0.5, 0.1093], ["Si", 0.8333, 0.8333, 0.1093], ["Si", 0.6667, 1.0, 0.1093], ["Si", 0.8333, 0.3333, 0.1093], ["Si", 0.0, 0.6667, 0.1093], ["Si", 0.0, 0.1667, 0.1093], ["C", 0.1667, 0.6667, 0.123], ["C", 0.3333, 0.0, 0.123], ["C", 0.1667, 0.1667, 0.123], ["C", 0.3333, 0.5, 0.123], ["C", 0.5, 0.8333, 0.123], ["C", 0.5, 0.3333, 0.123], ["C", 0.6667, 0.6667, 0.123], ["C", 0.8333, 0.0, 0.123], ["C", 0.6667, 0.1667, 0.123], ["C", 0.8333, 0.5, 0.123], ["C", 0.0, 0.8333, 0.123], ["C", 0.0, 0.3333, 0.123], ["Si", 0.1667, 0.6667, 0.1639], ["Si", 0.3333, 0.0, 0.1639], ["Si", 0.1667, 0.1667, 0.1639], ["Si", 0.3333, 0.5, 0.1639], ["Si", 0.5, 0.8333, 0.1639], ["Si", 0.5, 0.3333, 0.1639], ["Si", 0.6667, 0.6667, 0.1639], ["Si", 0.8333, 0.0, 0.1639], ["Si", 0.6667, 0.1667, 0.1639], ["Si", 0.8333, 0.5, 0.1639], ["Si", 0.0, 0.8333, 0.1639], ["Si", 0.0, 0.3333, 0.1639], ["C", 1.0, 0.5, 0.1775], ["C", 0.1667, 0.8333, 0.1775], ["C", 0.0, 0.0, 0.1775], ["C", 0.1667, 0.3333, 0.1775], ["C", 0.3333, 0.6667, 0.1775], ["C", 0.3333, 0.1667, 0.1775], ["C", 0.5, 0.5, 0.1775], ["C", 0.6667, 0.8333, 0.1775], ["C", 0.5, 1.0, 0.1775], ["C", 0.6667, 0.3333, 0.1775], ["C", 0.8333, 0.6667, 0.1775], ["C", 0.8333, 0.1667, 0.1775], ["Si", 1.0, 0.5, 0.2186], ["Si", 0.1667, 0.8333, 0.2186], ["Si", 0.0, 0.0, 0.2186], ["Si", 0.1667, 0.3333, 0.2186], ["Si", 0.3333, 0.6667, 0.2186], ["Si", 0.3333, 0.1667, 0.2186], ["Si", 0.5, 0.5, 0.2186], ["Si", 0.6667, 0.8333, 0.2186], ["Si", 0.5, 1.0, 0.2186], ["Si", 0.6667, 0.3333, 0.2186], ["Si", 0.8333, 0.6667, 0.2186], ["Si", 0.8333, 0.1667, 0.2186], ["C", 0.1667, 0.6667, 0.2322], ["C", 0.3333, 0.0, 0.2322], ["C", 0.1667, 0.1667, 0.2322], ["C", 0.3333, 0.5, 0.2322], ["C", 0.5, 0.8333, 0.2322], ["C", 0.5, 0.3333, 0.2322], ["C", 0.6667, 0.6667, 0.2322], ["C", 0.8333, 0.0, 0.2322], ["C", 0.6667, 0.1667, 0.2322], ["C", 0.8333, 0.5, 0.2322], ["C", 0.0, 0.8333, 0.2322], ["C", 0.0, 0.3333, 0.2322], ["H", 0.1667, 0.6667, 0.2555], ["H", 0.3333, 0.0, 0.2555], ["H", 0.1667, 0.1667, 0.2555], ["H", 0.3333, 0.5, 0.2555], ["H", 0.5, 0.8333, 0.2555], ["H", 0.5, 0.3333, 0.2555], ["H", 0.6667, 0.6667, 0.2555], ["H", 0.8333, 0.0, 0.2555], ["H", 0.6667, 0.1667, 0.2555], ["H", 0.8333, 0.5, 0.2555], ["H", 0.0, 0.8333, 0.2555], ["H", 0.0, 0.3333, 0.2555], ["O", 0.066, 0.8349, 0.9094], ["O", 0.2834, 0.5258, 0.8986], ["O", 0.5375, 0.3378, 0.9142], ["La", 0.4961, 0.3945, 0.7251], ["Nb", 0.6605, 0.8609, 0.6745], ["Nb", 0.1666, 0.0103, 0.6577], ["O", 0.9478, 0.9563, 0.7366], ["O", 0.3289, 0.9864, 0.6746], ["La", 0.0235, 0.191, 0.7159], ["La", 0.701, 0.4692, 0.8683], ["Nb", 0.3352, 0.8071, 0.6595], ["O", 0.779, 0.287, 0.798], ["O", 0.342, 0.0336, 0.9178], ["O", 0.7938, 0.6417, 0.7179], ["O", 0.0222, 0.2706, 0.7724], ["O", 0.2605, 0.2896, 0.7445], ["O", 0.6444, 0.1348, 0.9152], ["O", 0.3157, 0.6611, 0.6281], ["O", 0.4781, 0.8063, 0.7977], ["Nb", 0.8446, 0.6632, 0.6708], ["Nb", 0.8202, 0.1846, 0.8803], ["O", 0.9738, 0.192, 0.8596], ["O", 0.1348, 0.1779, 0.8148], ["La", 0.521, 0.6137, 0.8136], ["La", 0.8629, 0.1084, 0.8091], ["Nb", 0.5426, 0.1515, 0.6627], ["O", 0.4257, 0.6862, 0.6737], ["O", 0.3121, 0.6676, 0.9628], ["O", 0.0942, 0.8296, 0.8211], ["O", 0.8385, 0.1479, 0.9647], ["O", 0.6358, 0.6296, 0.9084], ["O", 0.7033, 0.0157, 0.767], ["Nb", 0.5707, 0.2765, 0.7994], ["Nb", 0.5136, 0.1819, 0.9352], ["Nb", 0.008, 0.1889, 0.9379], ["O", 0.022, 0.825, 0.6807], ["O", 0.6079, 0.692, 0.766], ["O", 0.0469, 0.3671, 0.6796], ["Nb", 0.8987, 0.3516, 0.6584], ["La", 0.1326, 0.6012, 0.9283], ["O", 0.5222, 0.0136, 0.9636], ["O", 0.0164, 0.0074, 0.9639], ["O", 0.1603, 0.8448, 0.9644], ["O", 0.899, 0.711, 0.8591], ["O", 0.6681, 0.3676, 0.7574], ["O", 0.5214, 0.8182, 0.9129], ["O", 0.4395, 0.3504, 0.7914], ["O", 0.1849, 0.8333, 0.6307], ["O", 0.5207, 0.4999, 0.9644], ["Nb", 0.7899, 0.779, 0.7413], ["O", 0.1307, 0.1346, 0.9162], ["O", 0.2799, 0.4865, 0.8004], ["O", 0.8052, 0.8542, 0.8171], ["O", 0.4641, 0.0848, 0.7928], ["O", 0.3776, 0.8353, 0.7419], ["O", 0.8359, 0.0069, 0.682], ["Nb", 0.8868, 0.7396, 0.8133], ["O", 0.7227, 0.2057, 0.6775], ["O", 0.9988, 0.3175, 0.9136], ["O", 0.8429, 0.6675, 0.6301], ["O", 0.2114, 0.0409, 0.8633], ["O", 0.4635, 0.4802, 0.8624], ["O", 0.8983, 0.7408, 0.7725], ["O", 0.8219, 0.0354, 0.9143], ["Nb", 0.1586, 0.9798, 0.9359], ["O", 0.8246, 0.5256, 0.9167], ["O", 0.3253, 0.1512, 0.6312], ["O", 0.6613, 0.8499, 0.6319], ["Nb", 0.5433, 0.8465, 0.7577], ["O", 0.3407, 0.1529, 0.9639], ["O", 0.8392, 0.3554, 0.8712], ["O", 0.53, 0.9446, 0.6778], ["O", 0.6436, 0.8196, 0.7207], ["O", 0.6521, 0.3321, 0.9643], ["Nb", 0.2127, 0.3102, 0.7838], ["O", 0.6807, 0.6857, 0.6744], ["O", 0.1945, 0.7022, 0.6855], ["O", 0.0077, 0.5515, 0.7533], ["O", 0.5074, 0.2604, 0.6887], ["O", 0.6872, 0.0639, 0.8523], ["O", 0.7227, 0.5492, 0.817], ["O", 0.1452, 0.3165, 0.9649], ["Nb", 0.4708, 0.6322, 0.8876], ["O", 0.1633, 0.1215, 0.6856], ["O", 0.4892, 0.5053, 0.6304], ["O", 0.6489, 0.3024, 0.6315], ["La", 0.2195, 0.2564, 0.8637], ["O", 0.8512, 0.4955, 0.6771], ["O", 0.847, 0.2618, 0.7293], ["Nb", 0.6873, 0.5375, 0.9377], ["La", 0.4443, 0.9362, 0.8345], ["O", 0.5574, 0.2575, 0.8395], ["O", 0.9964, 0.4955, 0.6288], ["Nb", 0.1059, 0.8418, 0.8637], ["O", 0.3503, 0.414, 0.6878], ["O", 0.6657, 0.845, 0.9654], ["O", 0.8225, 0.6673, 0.9655], ["O", 0.485, 0.9965, 0.629], ["O", 0.8553, 0.1988, 0.6298], ["O", 0.9932, 0.4943, 0.9652], ["O", 0.493, 0.7436, 0.8556], ["La", 0.1395, 0.7623, 0.7291], ["Nb", 0.8496, 0.3674, 0.759], ["O", 0.0232, 0.9963, 0.6303], ["Nb", 0.3436, 0.4974, 0.6548], ["Nb", 0.6455, 0.9593, 0.9367], ["O", 0.1891, 0.3573, 0.6299], ["O", 0.2357, 0.7803, 0.8676]]}, "definitions": "The barrier for holes is the channel's valence edge less the insulator's, and that for electrons is the insulator's conduction edge less the channel's. By our own rule, the glass's valence edge passes over one filled level for every 20 anions, which in oxides usually puts it 0.2 to 0.7 eV under the highest, and with nitrogen can put it further. Its conduction edge passes over up to as many empty levels that are spread over fewer than ten atoms.", "run_times": ["r²SCAN and HSE06 on the channel's crystal (8 atoms): 8 s on 16 vCPUs (Intel Xeon).", "melt, quench and vibrations of the glass with PET-MAD, 6 runs (96 atoms): 1,632 to 2,655 s each on 4 vCPUs (AMD EPYC).", "r²SCAN relaxation of the glass in the DFT code, 6 runs (96 atoms): 173 to 681 s each on 16 vCPUs (AMD EPYC, Intel Xeon).", "levels of the glass in the DFT code, once with HSE06 and twice with dielectric-dependent PBE0, 6 runs (96 atoms): 316 to 1,322 s each on 16 vCPUs (AMD EPYC, Intel Xeon).", "melt and quench of the insulator on the channel with PET-MAD, 10 runs (276 atoms): 1,242 to 2,063 s each on 16 vCPUs (AMD EPYC).", "r²SCAN relaxation of the stack in the DFT code, 10 runs (372 atoms): 257 to 844 s each on 16 vCPUs (AMD EPYC, Intel Xeon)."]}